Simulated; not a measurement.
{"formula": "C9H17B9FeO2", "space_group": "P-1", "property": "Bader charges", "method": {"name": "r²SCAN+rVV10, with Bader's analysis of the density", "program": "our DFT code", "known_error": "In our tests on over 100 crystals, our DFT code's and VASP's mean charges of an element differed by 0.01 e in the median, and by about 0.3 e at most, in perchlorates, where our DFT code's match a calculation with all the electrons."}, "notes": ["Sites are numbered by element in the order of the structure's list, and are given only where an element's atoms differ by 0.05 e or more.", "A Bader charge is not an oxidation state: in a salt it's usually smaller, and in an alloy it also counts how the atoms share the space.", "Our own script averages the atoms' charges, and gives any maximum of the density on a bond between two like atoms of a non-metal or metalloid to those atoms.", "The remaining notes are on the crystal's structure and ground state.", "In a crystal of molecules, the gap in r²SCAN+rVV10 was typically 35 to 45% narrower than by G₀W₀ in our tests."], "values": {"mean_charges_e": {"Fe": 0.88, "H": -0.3, "B": 0.86, "C": -0.12, "O": -1.19}, "charges_of_unlike_sites_e": {"H1": 0.14, "H2": 0.13, "H3": 0.1, "H4": -0.63, "H5": -0.62, "H6": 0.09, "H7": 0.15, "H8": -0.62, "H9": -0.48, "H10": -0.59, "H11": 0.14, "H12": -0.62, "H13": -0.62, "H14": -0.62, "H15": -0.61, "H16": -0.61, "H17": 0.12, "B1": 0.5, "B2": 0.58, "B3": 0.83, "B4": 0.63, "B5": 1.15, "B6": 1.36, "B7": 0.93, "B8": 0.92, "B9": 0.87, "C1": 1.02, "C2": 1.01, "C3": -0.14, "C4": -0.12, "C5": -0.13, "C6": -1.22, "C7": -1.27, "C8": -0.13, "C9": -0.11}, "mean_basin_volumes_Å3": {"Fe": 9.2, "H": 8.6, "B": 5.8, "C": 10.7, "O": 19.5}}, "structure": {"cell": {"a": 6.743, "b": 9.726, "c": 11.378, "alpha": 85.68, "beta": 77.86, "gamma": 73.46}, "sites": [["Fe", "2i", 0.1372, 0.1741, 0.2512], ["H", "2i", 0.0102, 0.4659, 0.1788], ["H", "2i", 0.1231, 0.6048, 0.5915], ["H", "2i", 0.0951, 0.8389, 0.1793], ["H", "2i", 0.1563, 0.3237, 0.6744], ["H", "2i", 0.1784, 0.3645, 0.9335], ["H", "2i", 0.1806, 0.6228, 0.3108], ["H", "2i", 0.2095, 0.2066, 0.4851], ["H", "2i", 0.2611, 0.0605, 0.8397], ["H", "2i", 0.3149, 0.0579, 0.1644], ["H", "2i", 0.3258, 0.8414, 0.4025], ["H", "2i", 0.4204, 0.3222, 0.1121], ["H", "2i", 0.3886, 0.5357, 0.7282], ["H", "2i", 0.3702, 0.5941, 0.0755], ["H", "2i", 0.4304, 0.6435, 0.4804], ["H", "2i", 0.4669, 0.0536, 0.5866], ["H", "2i", 0.4433, 0.8799, 0.0026], ["H", "2i", 0.462, 0.8406, 0.6986], ["B", "2i", 0.3199, 0.2849, 0.7076], ["B", "2i", 0.3309, 0.3095, 0.8609], ["B", "2i", 0.3467, 0.941, 0.2287], ["B", "2i", 0.3783, 0.1337, 0.8076], ["B", "2i", 0.4189, 0.6627, 0.1407], ["B", "2i", 0.4355, 0.7025, 0.3844], ["B", "2i", 0.4431, 0.4094, 0.7445], ["B", "2i", 0.4602, 0.8326, 0.1003], ["B", "2i", 0.4903, 0.8773, 0.3457], ["C", "2i", -0.0061, 0.189, 0.1365], ["C", "2i", 0.0115, 0.9272, 0.6564], ["C", "2i", 0.035, 0.3562, 0.3568], ["C", "2i", 0.106, 0.394, 0.2352], ["C", "2i", 0.2105, 0.2574, 0.3974], ["C", "2i", 0.2464, 0.8155, 0.2063], ["C", "2i", 0.2984, 0.6812, 0.2875], ["C", "2i", 0.3224, 0.3178, 0.1995], ["C", "2i", 0.3855, 0.2342, 0.3004], ["O", "2i", 0.1046, 0.7995, 0.936], ["O", "2i", 0.1138, 0.991, 0.5958]], "relaxed_in": "r²SCAN+rVV10", "starting_structure": "a measured one from the Crystallography Open Database"}, "ground_state": {"method": "r²SCAN+rVV10", "program": "our DFT code", "energy_above_hull_meV_per_atom": 280, "magnetic_order": "none"}, "notes_on_the_results": {"notes": ["The remaining notes are on the crystal's structure and ground state.", "Its volume ends 8% smaller than in the measured structure from which it began. The calculation leaves out thermal and zero-point expansion."]}, "run_times": {"this_property": ["Our DFT code, r²SCAN+rVV10 single point with Bader charges (76 atoms, 72 k-points): 73 s on 16 vCPUs (AMD EPYC)."]}}